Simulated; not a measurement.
{"material": "amorphous Fe₄₆B₃₁Co₁₃Ti₁₀", "nominal_atomic_percent": {"B": 31.0, "Co": 13.0, "Fe": 46.0, "Ti": 10.0}, "how_its_cells_were_made": "The learned potential PET-OMat-S 1.0 cooled 4 melts of about 100 atoms (starting temperature 2600 to 3000 K) at 71 to 84 K/ps, with its pressure corrected to DFT's, to 45% of their starting temperature, and then to 300 K in a few ps. VASP, in r²SCAN at one k-point, with collinear spin from a ferromagnetic start, then relaxed each glass's atoms and volume at 0 K. So fast a quench leaves more disorder than a real glass has, and the composition may really crystallise or unmix.", "cell": "Number 3 of 4. One cell's values scatter about the glass's.", "atoms_in_the_cell": {"B": 31, "Co": 13, "Fe": 46, "Ti": 10}, "structure": {"method": "A learned potential's quench, relaxed in r²SCAN by VASP.", "cubic_cell_side_angstrom": 10.003, "positions_angstrom": {"B": [[7.23, 4.39, 4.72], [1.01, 1.61, 7.96], [1.0, 5.67, 8.06], [7.44, 7.94, 6.31], [8.51, 8.85, 7.28], [5.7, 0.22, 0.24], [7.78, 6.33, 0.28], [4.33, 8.86, 7.84], [8.89, 8.1, 3.3], [4.42, 5.75, 0.06], [4.12, 4.62, 5.83], [5.86, 3.42, 0.94], [1.67, 3.12, 7.25], [8.13, 1.62, 5.77], [5.67, 9.48, 4.14], [9.07, 4.35, 4.83], [8.9, 5.29, 7.59], [1.13, 7.84, 5.46], [0.61, 5.1, 1.01], [1.2, 0.22, 3.18], [4.15, 6.33, 6.21], [4.08, 9.97, 3.62], [3.95, 2.3, 5.07], [4.43, 5.65, 2.88], [2.62, 3.73, 5.86], [1.71, 1.1, 1.54], [5.97, 5.94, 9.17], [8.53, 1.31, 2.11], [5.76, 6.82, 2.73], [1.07, 1.25, 4.63], [6.28, 3.35, 7.7]], "Co": [[9.52, 6.67, 1.83], [5.47, 5.64, 4.66], [4.68, 1.0, 8.67], [9.96, 2.19, 6.19], [5.48, 7.79, 6.4], [7.43, 9.87, 3.11], [0.48, 4.61, 6.4], [2.98, 7.96, 6.46], [3.95, 4.27, 1.39], [9.09, 8.3, 5.26], [5.44, 1.51, 3.85], [8.02, 3.6, 6.57], [2.79, 1.58, 3.44]], "Fe": [[2.26, 9.5, 4.76], [7.71, 0.07, 0.56], [7.69, 5.69, 3.2], [7.12, 9.83, 5.61], [9.77, 9.51, 1.83], [6.61, 2.13, 9.41], [3.59, 3.85, 3.77], [6.49, 9.35, 8.15], [5.37, 9.19, 2.07], [4.16, 2.82, 7.19], [5.78, 3.23, 5.5], [4.93, 4.0, 9.19], [1.2, 3.38, 4.41], [7.87, 5.98, 5.85], [1.11, 8.0, 3.35], [7.5, 7.82, 1.82], [6.47, 1.53, 7.0], [6.04, 7.89, 0.03], [1.74, 3.33, 1.56], [2.31, 5.33, 9.83], [5.95, 3.81, 2.98], [2.86, 4.99, 7.56], [3.79, 9.08, 9.88], [9.89, 7.06, 7.06], [6.13, 5.5, 1.19], [2.72, 0.19, 7.81], [1.41, 9.96, 9.71], [8.1, 2.68, 3.86], [3.94, 7.06, 1.45], [6.85, 7.77, 4.24], [9.26, 0.43, 4.34], [9.81, 1.62, 0.35], [7.48, 4.56, 8.96], [6.55, 1.7, 1.8], [7.45, 6.92, 8.11], [0.27, 1.98, 2.73], [5.75, 5.25, 7.13], [2.77, 9.41, 2.08], [4.23, 6.87, 8.42], [9.91, 6.26, 4.41], [9.93, 4.47, 2.89], [1.8, 7.64, 8.43], [2.33, 1.68, 6.04], [9.63, 5.96, 9.47], [4.17, 1.66, 1.36], [2.11, 5.69, 2.52]], "Ti": [[1.51, 7.58, 0.8], [2.25, 5.87, 5.06], [9.04, 8.34, 9.47], [0.61, 9.67, 6.76], [2.68, 2.52, 9.34], [8.36, 3.8, 1.2], [4.08, 7.75, 4.08], [4.5, 0.21, 5.98], [8.62, 1.05, 8.1], [0.07, 3.6, 8.78]]}}, "density": {"method": "The volume that VASP's r²SCAN gave after the learned potential's quench.", "known_error": "Against 31 measured amorphous metals it was 3% high on average, and its root-mean-square error in a change was 9%.", "g_per_cm3": 6.88}}